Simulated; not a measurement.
{"formula": "La2Zr2O7", "space_group": "C2/m", "property": "point defect", "of": {"defect": "Dy on La's site"}, "method": {"name": "r²SCAN supercell at one k-point, searched from several starting structures in PBEsol, corrected for its size, and set against HSE06's band edges, with the 4f electrons of Dy held in the core, as many as Dy³⁺ has", "program": "VASP 6.6.1, with our DFT code for the band edges and the permittivity, and pydefect 0.10.1 for the correction", "known_error": "This sort of defect wasn't checked systematically, but donors' levels deeper than 0.1 eV were 0.4 eV from measured ones on average, and anion vacancies' 0.6 eV; any level at which the 4f shell of Dy gains or loses an electron is missing, and so is any charge that needs one; formation energies were 0.5 eV off for Schottky and Frenkel pairs, nearly all in halides, and a like calculation of neutral oxygen vacancies was 0.8 eV off."}, "notes": ["Charges from +2 to −2 were calculated, in a supercell of 55 atoms whose images lie 9.9 Å apart. There, at one mean-value k-point, away from Γ, VASP relaxed 16 defect structures with PBEsol, and then, with r²SCAN, the best at each charge that the defect held. A relaxation stops, often at its first step in the second functional, once it is predicted to gain under 4 meV more in the first or 8 meV in the second, and that gain is counted. One that runs out of steps may have up to 50 meV left. The size correction (after Kumagai and Oba) uses a static permittivity of 10.1 to 15.3 by axis.", "An electron that might trap itself beside it wasn't sought. Only the nearest neighbours are listed, so longer bonds may be left out. HSE06 often makes so wide a gap too narrow, by a few tenths of an eV or, in the widest, by over 2 eV, so levels may lie further from one edge or both than is given, and one just inside the true gap may be missed. The edges' error also passes into the formation energies of charged states, and of those with a shallow or localised carrier.", "The remaining notes are on the crystal's structure and ground state.", "The gap in r²SCAN is typically 20 to 30% too narrow, by our tests."], "caution": "Some of these results are doubtful; see the notes after them.", "structure": {"cell": {"a": 7.189, "b": 10.04, "c": 5.651, "beta": 100.51}, "sites": [["La", "4g", 0, 0.3072, 0], ["Zr", "4i", 0.2531, 0, 0.4023], ["O", "2c", 0, 0, 0.5], ["O", "4i", 0.4412, 0, 0.7195], ["O", "8j", 0.2327, 0.1642, 0.2057]], "relaxed_in": "r²SCAN", "starting_structure": "a calculated one from the Alexandria database"}, "values": {"host_band_gap_eV": 5.64, "stable_charges": [0], "transition_levels": [], "formation_energy_with_fermi_level_at_valence_band_top_eV": {"0": 0.33}, "formation_energy_with_fermi_level_in_mid_gap_eV": 0.33, "growth_for_these_energies": {"favours_the_defect": "most", "chemical_potentials_from_elements_at_0_K_eV": {"Dy": -8.31, "La": -7.72}, "in_equilibrium_with": ["the phases into which the crystal would decompose, in its place", "solid La₄Zr₃O₁₂ (structure by analogy)", "solid Dy₄Zr₃O₁₂ (structure by analogy)"]}}, "ground_state": {"method": "r²SCAN", "program": "our DFT code", "energy_above_hull_meV_per_atom": 156, "magnetic_order": "none"}, "notes_on_the_results": {"notes": ["Aligned by the mean electrostatic potential, HSE06's valence-band top lies 0.69 eV below r²SCAN's, and its conduction-band bottom 0.34 eV above r²SCAN's, whose gap is 4.61 eV with the supercell's settings. Unless it is said below, a deep level stays put while those edges move, so its depth changes by that edge's shift.", "At a charge of 0, it has 6 O at 2.25 to 2.37 Å, where La had 6 O at 2.35 to 2.49 Å. At a charge of +1 the defect has the localised hole. 78% of its orbital is on one O, with 6% on another O nearby. The first O's 2 bonds to Zr, of 1.99 Å, lengthen by 0.17 Å.", "At a charge of +2 it or the atoms near it can rearrange, but the best such structure that was found misses being stable by 0.79 eV where it comes nearest: it has 6 O at 2.19 to 2.38 Å, where La had 6 O at 2.35 to 2.49 Å, and lies 0.4 Å off the site, and one O atom has moved 0.8 Å towards the defect's site, and two O have formed a bond of 1.55 Å.", "Lower forms of this crystal don't count as competing phases. So where a listed phase is only such a form with defects in it, as judged by its atoms' distances to their neighbours, its energy is raised by this crystal's height above that form. These energies put the crystal 99 meV per atom above its competing phases of other formulas, so it is taken as level with them, which narrows the chemical potentials' range or fixes them.", "The following capture's numbers are only for information, and aren't settled, since the energy of one of its two charges isn't. At a charge of +1 the defect can capture an electron from the conduction-band bottom, which frees 4.82 eV. The atoms then move, by 2.9 amu^½ Å in mass-weighted distance, and give 1.28 eV to phonons, so the emission peaks at 3.54 eV. Of that relaxation, 0.36 eV is the correction for the cell's size, mostly for the ions' polarisation beyond it. The motion and its forces are only those within the cell. By the forces that set off that motion, the phonons' mean energy is 48 meV, and so the Huang–Rhys factor is 27. That makes the band 0.58 eV wide at half its height in the cold, and 0.68 eV at 300 K. The two states' parabolas cross 2.4 eV up, which is the classical barrier to capture without light. Any error in HSE06's gap passes into these energies.", "The 4f electrons of Dy are held in the core, so any band edge, level or trapping that they would bring is left out. Much of the conduction-band bottom lies on La, whose 4f levels r²SCAN misplaces, so the defect's levels are less sure than usual.", "A hole traps itself beside it by 0.82 eV, and in the perfect crystal by 0.74 eV, so the defect hardly binds it, and the energy and levels at a charge of +1 aren't counted.", "These numbers aren't settled, and are only for information. With the Fermi level at the valence-band top, the formation energy came out at 0.30 eV at a charge of +2 and −0.49 eV at +1. A localised carrier's energy is from an orbital of the distorted cell without it, and moves with its band edge from r²SCAN to HSE06. Counted from the valence-band top, the runs put the level (+1/0) at 0.82 eV.", "O₂ is taken as no richer than at 1000 K and 1 bar, and all else is at 0 K. No growth is in equilibrium with so unstable a crystal. Its own atoms' chemical potentials are on average 0.10 eV higher than those that are used, and one element's may be many times that, which would shift the formation energies, but not the levels.", "The remaining notes are on the crystal's structure and ground state.", "The crystal lies 156 meV per atom above another structure of this formula, a measured one (COD 2002248) in space group Fd-3m."]}, "run_times": {"this_property": ["Our DFT code, r²SCAN single point (11 atoms, 48 k-points): 8 s on 4 vCPUs (AMD EPYC).", "Our DFT code, HSE06 single point with band energies (11 atoms, 30 k-points, bands at 3 k-points): 62 s on 16 vCPUs (AMD EPYC).", "Our DFT code, r²SCAN single point with band energies (11 atoms, 80 k-points, bands at 4 k-points): 9 s on 4 vCPUs (AMD EPYC).", "Our DFT code, r²SCAN DFPT Γ-point phonons, permittivity and Born charges with their ground state (11 atoms, 48 k-points, further k-points of its own for the field's response): 24 s on 16 vCPUs (AMD EPYC).", "pydefect, finite-size charge corrections, 20 runs: 1 to 5 s each on 4 vCPUs, summing to 53 s.", "Its runs, timed or not, include those on the perfect crystal, and any on an element, but not those behind its hull of competing phases."]}}